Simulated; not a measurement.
{"formula": "YGa6Al5", "space_group": "Cmmm", "property": "orbital make-up of the electronic states", "method": {"name": "r²SCAN, with Löwdin's projections of the states", "program": "our DFT code", "known_error": "In our tests on 61 crystals, our DFT code and VASP agreed within 0.05 eV on a centre and 1 point on a share nine times in ten, but another choice of orbitals often changes a share by 10 to 60% of itself, and typically moves a centre by 0.1 eV, or by 0.3 for an early metal's d and 0.7 for a metal's p."}, "notes": ["Our DFT code projects the states on free atoms' orbitals, made orthogonal by Löwdin's method, and our own script averages over energy, so counts and shares are approximate.", "A shell's centre is the mean energy of the middle 80% of its filled states, over all its element's atoms, and its marks are the means around their 10% and 90% points. Its count includes its share of the bonds, so a formally empty shell has one too.", "Energies are from the Fermi level, and states are counted down to −17 eV. A shell may have gaps between its marks, so its centre is a mean and needn't be a level. Weight in a distant band can pull a mark far out, and the centre too.", "Densities of states are of both spins, and are converged to about 5%, except beside narrow peaks and in dips. Those at the Fermi level are averaged over about 0.1 eV, so beside a steep edge they take in its tail.", "The rest of the states lies in shells that aren't named, such as most elements' outer s, or in no orbital, as between the atoms. Most metals' empty p shells aren't projected on, so their neighbours' counts and shares take in part of that weight.", "The d shell of Y is wide enough to take in part of the neighbours' states, so its weight in the filled states and at the Fermi level can be too high."], "structure": {"cell": {"a": 4.258, "b": 11.812, "c": 8.424}, "sites": [["Y", "2a", 0, 0, 0], ["Ga", "4l", 0, 0.5, 0.2618], ["Ga", "8n", 0, 0.1687, 0.2723], ["Al", "2d", 0, 0, 0.5], ["Al", "4i", 0, 0.3131, 0], ["Al", "4j", 0, 0.3367, 0.5]], "relaxed_in": "r²SCAN", "starting_structure": "a calculated one from the Alexandria database"}, "values": {"filled_shells": {"Y 4d": {"electrons_per_atom": 2.4, "centre_eV": -2.67, "lower_mark_eV": -6.6, "upper_mark_eV": -0.4}, "Ga 4s": {"electrons_per_atom": 1.2, "centre_eV": -5.72, "lower_mark_eV": -10.1, "upper_mark_eV": -1.2}, "Ga 4p": {"electrons_per_atom": 2.0, "centre_eV": -4.01, "lower_mark_eV": -8.8, "upper_mark_eV": -0.7}, "Al 3p": {"electrons_per_atom": 1.9, "centre_eV": -4.58, "lower_mark_eV": -9.4, "upper_mark_eV": -0.9}}, "states_at_the_fermi_level_per_eV_per_atom": 0.4, "mean_states_per_eV_per_atom_in_ranges_from_the_fermi_level": {"−1.5 to 0 eV": 0.37, "−0.3 to 0 eV": 0.39, "0 to 0.3 eV": 0.36, "0 to 1.5 eV": 0.42}, "shares_at_the_fermi_level_percent": {"Ga 4p": 35, "Al 3p": 23, "Ga 4s": 14, "Y 4d": 13, "the rest": 16}, "states_at_the_fermi_level_per_eV_per_atom_of_its_element": {"Y 4d": 0.6, "Ga 4s": 0.11, "Ga 4p": 0.27, "Al 3p": 0.22}}, "ground_state": {"method": "r²SCAN", "program": "our DFT code", "energy_above_hull_meV_per_atom": 141, "magnetic_order": "none"}, "notes_on_the_results": {"notes": ["Within 1.5 eV of the Fermi level the density of states, per eV and atom and averaged over about 0.1 eV, is highest (0.48) at +1.15 eV. Within 1.5 eV of the Fermi level it is lowest (0.32) at −1.45 eV.", "The remaining notes are on the crystal's structure and ground state.", "The crystal's relaxation began in space group C2/m with 12 atoms in the primitive cell, and ended within 0.03 Å of the higher symmetry of space group Cmmm."]}, "run_times": {"this_property": ["Our DFT code, r²SCAN single point with density of states (12 atoms, 405 k-points, 2,048-point k-mesh for the density of states): 40 s on 16 vCPUs (AMD EPYC)."]}}